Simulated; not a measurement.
{"formula": "Y2Ni2Zn15", "space_group": "R-3m", "property": "plasma frequency and Fermi velocity", "method": {"name": "r²SCAN", "program": "The DFT code and BoltzTraP2 26.3.1", "known_error": "In our tests on 28 metals, its plasma frequencies missed the measured ones by 13% in the median and were mostly too high, most of all in the magnets Fe and FeSn, at 1.7 and 2.6 times the measured."}, "notes": ["BoltzTraP2 interpolated the bands from 4879 irreducible k-points. The sums over the Fermi surface are at 300 K, without spin–orbit coupling. The plasma frequency is Drude's, unscreened. All electrons are taken to have one mean free path λ, which isn't calculated. Correlations that make electrons heavier are left out."], "values": {"plasma_frequency_eV": 3.85, "rms_fermi_velocity_1e5_m_per_s": 4.51, "resistivity_times_mean_free_path_1e-16_ohm_m2": 16.4, "lowest_plasma_frequency_eV": 3.41, "highest_plasma_frequency_eV": 4.6, "resistivity_times_mean_free_path_along_best_axis_1e-16_ohm_m2": 11.9, "resistivity_times_mean_free_path_along_worst_axis_1e-16_ohm_m2": 20.3}, "structure": {"cell": {"a": 8.768, "c": 12.843}, "sites": [["Y", "6c", 0, 0, 0.3333], ["Ni", "6c", 0, 0, 0.1014], ["Zn", "9d", 0.5, 0, 0.5], ["Zn", "18f", 0.2837, 0, 0], ["Zn", "18h", 0.1659, 0.8341, 0.4851]], "relaxed_in": "r²SCAN", "starting_structure": "a calculated one from the Alexandria database"}, "ground_state": {"method": "r²SCAN", "program": "dft", "energy_above_hull_meV_per_atom": 58, "magnetic_order": "none"}, "notes_on_the_results": {"notes": ["The plasma frequency is 3.41 eV in the ab plane and 4.60 along c, with a root mean square of 3.85. On their own k-mesh, these sums have 0.42 states per eV and atom at the Fermi level.", "The resistivity times λ is 20.3 × 10⁻¹⁶ Ω m² in the ab plane and 11.9 along c, with a harmonic mean of 16.4."]}, "run_times": {"this_property": ["r²SCAN single point with band energies, 15 runs (19 atoms, 175 k-points): from 13 s (bands at 44 k-points) to 97 s (bands at 1,220 k-points) on 16 vCPUs, summing to 14 min.", "BoltzTraP2, band interpolation and Boltzmann transport, 5 runs (19 atoms): from 3 s (8 bands, 266 irreducible k-points) to 22 s (8 bands, 1,794 irreducible k-points) on 4 vCPUs (AMD EPYC), summing to 39 s.", "BoltzTraP2, band interpolation and Boltzmann transport (19 atoms, 8 bands, 4,879 irreducible k-points): 2.2 min on 32 vCPUs (AMD EPYC).", "Together these used 5.0 vCPU-hours."]}}